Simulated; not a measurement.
{"formula": "LaCo4", "space_group": "I4/mmm", "property": "Bader charges", "method": {"name": "r²SCAN, with Bader's analysis of the density", "program": "our DFT code", "known_error": "In our tests on over 100 crystals, our DFT code's and VASP's mean charges of an element differed by 0.01 e in the median, and by about 0.3 e at most, in perchlorates, where our DFT code's match a calculation with all the electrons."}, "notes": ["Sites are numbered by element in the order of the structure's list, and are given only where an element's atoms differ by 0.05 e or more.", "A Bader charge is not an oxidation state: in a salt it's usually smaller, and in an alloy it also counts how the atoms share the space.", "Our own script averages the atoms' charges, and gives any maximum of the density on a bond between two like atoms of a non-metal or metalloid to those atoms.", "Electrons between the atoms, as in an electride, count as an atom's unless the density has a maximum there.", "The remaining notes are on the crystal's structure and ground state.", "r²SCAN puts the magnetic metals Cr, Fe and Co too low in energy beside many of their compounds, so one that has been made can seem unstable, most of all where that element is among its competing phases.", "r²SCAN can give a metal moments that are too large, or that the real one lacks, and can choose the wrong order."], "values": {"mean_charges_e": {"La": 1.45, "Co": -0.36}, "charges_of_unlike_sites_e": {"Co1": -0.24, "Co2": -0.48}, "mean_basin_volumes_Å3": {"La": 20.2, "Co": 14.9}}, "structure": {"cell": {"a": 4.045, "c": 9.76}, "sites": [["La", "2a", 0, 0, 0], ["Co", "4d", 0, 0.5, 0.25], ["Co", "4e", 0, 0, 0.3707]], "relaxed_in": "r²SCAN", "starting_structure": "a calculated one from the Alexandria database"}, "ground_state": {"method": "r²SCAN", "program": "our DFT code", "energy_above_hull_meV_per_atom": 87, "magnetic_order": "ferromagnetic"}, "run_times": {"this_property": ["Our DFT code, r²SCAN single point with Bader charges (5 atoms, 1,125 k-points, spin-polarised): 71 s on 4 vCPUs (Intel Xeon)."]}}